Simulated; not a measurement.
{"formula": "Nd3Ag4Sn4", "space_group": "Immm", "property": "orbital make-up of the electronic states", "method": {"name": "r²SCAN, with Löwdin's projections of the states", "program": "our DFT code", "known_error": "In our tests on 61 crystals, our DFT code and VASP agreed within 0.05 eV on a centre and 1 point on a share nine times in ten, but another choice of orbitals often changes a share by 10 to 60% of itself, and typically moves a centre by 0.1 eV, or by 0.3 for an early metal's d and 0.7 for a metal's p."}, "notes": ["Our DFT code projects the states on free atoms' orbitals, made orthogonal by Löwdin's method, and our own script averages over energy, so counts and shares are approximate.", "A shell's centre is the mean energy of the middle 80% of its filled states, over all its element's atoms, and its marks are the means around their 10% and 90% points. Its count includes its share of the bonds, so a formally empty shell has one too.", "Energies are from the Fermi level, and states are counted down to −12 eV, or −17 for Nd 5d, Sn 5s and Sn 5p. A shell may have gaps between its marks, so its centre is a mean and needn't be a level. Weight in a distant band can pull a mark far out, and the centre too.", "Densities of states are of both spins, and are converged to about 5%, except beside narrow peaks and in dips. Those at the Fermi level are averaged over about 0.1 eV, so beside a steep edge they take in its tail.", "The rest of the states lies in shells that aren't named, such as most elements' outer s, or in no orbital, as between the atoms. Most metals' empty p shells aren't projected on, so their neighbours' counts and shares take in part of that weight.", "The d shell of Nd is wide enough to take in part of the neighbours' states, so its weight in the filled states and at the Fermi level can be too high.", "These states are calculated without spin–orbit coupling, which would split Sn 5p.", "The remaining notes are on the crystal's structure and ground state.", "Nd is calculated as trivalent, with its 4f electrons held in the core, so their moment and levels are left out. Its PAW file is pslibrary's, regenerated with an added f projector that was set by agreement with VASP.", "The ground state's values with spin–orbit coupling are our DFT code's without it, plus the changes that VASP finds in r²SCAN, since our DFT code can't add it with our PAW files that hold 4f electrons in the core."], "structure": {"cell": {"a": 4.666, "b": 7.386, "c": 15.527}, "sites": [["Nd", "2a", 0, 0, 0], ["Nd", "4j", 0.5, 0, 0.37], ["Ag", "8l", 0, 0.3058, 0.33], ["Sn", "4h", 0, 0.1939, 0.5], ["Sn", "4i", 0, 0, 0.2155]], "relaxed_in": "r²SCAN", "starting_structure": "a calculated one from the Materials Project"}, "values": {"filled_shells": {"Nd 5d": {"electrons_per_atom": 2.2, "centre_eV": -2.05, "lower_mark_eV": -6.5, "upper_mark_eV": -0.4}, "Ag 4d": {"electrons_per_atom": 9.8, "centre_eV": -5.12, "lower_mark_eV": -5.8, "upper_mark_eV": -4.1}, "Sn 5s": {"electrons_per_atom": 1.4, "centre_eV": -7.63, "lower_mark_eV": -8.9, "upper_mark_eV": -3.3}, "Sn 5p": {"electrons_per_atom": 3.2, "centre_eV": -2.37, "lower_mark_eV": -5.5, "upper_mark_eV": -0.7}}, "states_at_the_fermi_level_per_eV_per_atom": 0.2, "mean_states_per_eV_per_atom_in_ranges_from_the_fermi_level": {"−1.5 to 0 eV": 0.59, "−0.3 to 0 eV": 0.28, "0 to 0.3 eV": 0.17, "0 to 1.5 eV": 0.32}, "shares_at_the_fermi_level_percent": {"Nd 5d": 50, "Sn 5p": 34, "Ag 4d": 7, "Sn 5s": 2, "the rest": 7}, "states_at_the_fermi_level_per_eV_per_atom_of_its_element": {"Nd 5d": 0.37, "Ag 4d": 0.038, "Sn 5s": 0.012, "Sn 5p": 0.19}}, "ground_state": {"method": "r²SCAN", "program": "our DFT code", "energy_above_hull_meV_per_atom": 0, "magnetic_order_without_4f_moments": "none"}, "notes_on_the_results": {"notes": ["Within 1.5 eV of the Fermi level the density of states, per eV and atom and averaged over about 0.1 eV, is highest (0.96) at −1.15 eV. It stays above half of that from −1.78 to −0.63 eV, which reaches beyond those 1.5 eV. Within 1.5 eV of the Fermi level it is lowest (0.16) at +0.15 eV."]}, "run_times": {"this_property": ["Our DFT code, r²SCAN single point with density of states (11 atoms, 8×8×8 k-mesh, 15×15×15 k-mesh for the density of states): 81 s on 16 vCPUs (AMD EPYC)."]}}